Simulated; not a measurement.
{"formula": "MgZnSi2P4", "space_group": "I-4", "property": "Seebeck coefficient against doping and temperature", "of": {"carriers": "electrons"}, "method": {"name": "Boltzmann equation at a constant relaxation time, on r²SCAN's bands with spin–orbit coupling", "program": "The DFT code and BoltzTraP2 26.3.1"}, "notes": ["BoltzTraP2 interpolated the bands from 315 k-points that symmetry leaves distinct, and misses further points near the edges by about 1 meV.", "Each mass is that of one parabolic band with as many electrons and the same conductivity or Seebeck coefficient.", "The values without an axis are for grains of all orientations side by side.", "While one sign of carrier conducts, the coefficient depends on how the relaxation time changes with energy, and not on its length. The second set of values has scattering in proportion to the density of states, which in doped crystals missed measurements by more, nearly always falling short, and sometimes had the wrong sign.", "Doping only moves the Fermi level in the static crystal's bands, which is crude at 10²¹ per cm³. Phonon drag and polarons are left out, and whether the crystal can be so doped or so heated isn't calculated.", "The remaining notes are on the crystal's structure and ground state.", "The gap in r²SCAN is typically 20 to 30% too narrow, by our tests."], "caution": "Some of these results are doubtful; see the notes after them.", "values": {"net_doping_per_cm3": [1e+18, 1e+19, 1e+20, 1e+21], "seebeck_coefficient_microvolt_per_K": {"300 K": [-362, -177, -69, -33], "600 K": [-473, -282, -145, -65], "900 K": [-564, -370, -208, -96]}, "seebeck_coefficient_with_scattering_by_density_of_states_microvolt_per_K": {"300 K": [-310, -132, -10, -7], "600 K": [-398, -206, -47, -17], "900 K": [-456, -261, -89, -25]}, "seebeck_coefficient_by_axis_microvolt_per_K": {"a": {"300 K": [-361, -175, -65, -32], "600 K": [-467, -276, -135, -65], "900 K": [-553, -359, -196, -97]}, "c": {"300 K": [-367, -182, -82, -34], "600 K": [-492, -302, -172, -66], "900 K": [-595, -401, -235, -94]}}, "conductivity_over_relaxation_time_1e18_per_ohm_m_s": {"300 K": [0.079, 0.78, 7.0, 57], "600 K": [0.075, 0.74, 6.9, 56], "900 K": [0.07, 0.69, 6.6, 54]}, "conductivity_over_relaxation_time_by_axis_1e18_per_ohm_m_s": {"a": {"300 K": [0.094, 0.92, 8.0, 54], "600 K": [0.086, 0.85, 7.7, 53], "900 K": [0.078, 0.77, 7.1, 52]}, "c": {"300 K": [0.05, 0.5, 5.1, 64], "600 K": [0.051, 0.51, 5.4, 61], "900 K": [0.054, 0.54, 5.7, 57]}}, "undoped_seebeck_coefficient_microvolt_per_K": {"900 K": -338}, "undoped_seebeck_coefficient_with_scattering_by_density_of_states_microvolt_per_K": {"900 K": -818}, "undoped_seebeck_coefficient_by_axis_microvolt_per_K": {"a": {"900 K": -403}, "c": {"900 K": -179}}, "undoped_conductivity_over_relaxation_time_1e18_per_ohm_m_s": {"900 K": 0.00031}, "undoped_conductivity_over_relaxation_time_by_axis_1e18_per_ohm_m_s": {"a": {"900 K": 0.00033}, "c": {"900 K": 0.00026}}, "undoped_carriers_of_each_sign_per_cm3": {"900 K": 3000000000000000.0}, "fermi_level_above_the_conduction_band_bottom_eV": {"300 K": [-0.04, 0.03, 0.19, 0.48], "600 K": [-0.15, -0.02, 0.17, 0.47], "900 K": [-0.28, -0.1, 0.12, 0.45]}, "conductivity_mass_in_electron_masses": {"300 K": [0.36, 0.36, 0.4, 0.49], "600 K": [0.38, 0.38, 0.41, 0.51], "900 K": [0.4, 0.41, 0.43, 0.52]}, "seebeck_mass_in_electron_masses": {"300 K": [0.36, 0.36, 0.51, 1.1], "600 K": [0.43, 0.44, 0.63, 1.1], "900 K": [0.58, 0.59, 0.74, 1.1]}, "highest_power_factor_over_relaxation_time_1e10_W_per_m_K2_s": {"300 K": 7.7, "600 K": 24, "900 K": 50}, "doping_at_that_power_factor_per_cm3": {"300 K": 3e+20, "600 K": 5e+20, "900 K": 1e+21}, "seebeck_coefficient_at_that_power_factor_microvolt_per_K": {"300 K": -61, "600 K": -90, "900 K": -96}, "with_a_coefficient_of_at_least_100_microvolt_per_K": {"highest_power_factor_over_relaxation_time_1e10_W_per_m_K2_s": {"300 K": 2.6, "600 K": 24, "900 K": 50}, "doping_at_that_power_factor_per_cm3": {"300 K": 2e+19, "600 K": 4e+20, "900 K": 9e+20}, "seebeck_coefficient_at_that_power_factor_microvolt_per_K": {"300 K": -128, "600 K": -101, "900 K": -101}}, "gap_of_these_bands_eV": 1.6}, "structure": {"cell": {"a": 5.525, "c": 10.435}, "sites": [["Mg", "2a", 0, 0, 0], ["Zn", "2c", 0, 0.5, 0.25], ["Si", "2b", 0, 0, 0.5], ["Si", "2d", 0, 0.5, 0.75], ["P", "8g", 0.2201, 0.2413, 0.6289]], "relaxed_in": "r²SCAN", "starting_structure": "a calculated one from the Open Quantum Materials Database"}, "ground_state": {"method": "r²SCAN", "program": "dft", "energy_above_hull_meV_per_atom": 16, "magnetic_order": "none"}, "notes_on_the_results": {"notes": ["The bands have a gap of 1.60 eV, against a gap of 1.60 eV without spin–orbit coupling.", "Within 0.3 eV of their bottom, the conduction bands have minima at Γ (one valley) and at a point near k = (0.17, 0, 1) (4 valleys, 0.23 eV higher). Here k is in the reciprocal axes of the conventional cell. Valleys with a barrier of under 15 meV between them count as one.", "The undoped values hang on the gap, and the coefficient above all on the assumption that electrons and holes have the same relaxation time. At 900 K they hold only for a perfect crystal, since a real one's defects can outnumber so few carriers. At 900 K the coefficient can be tens of μV/K off, since the sums count no state over 18 kT from the Fermi level. At 300 and 600 K the gap is too wide for the sums to give them.", "The highest power factor is sought among the dopings of 10¹⁷ to 10²¹ per cm³ that give the coefficient the carriers' own sign, and leave the Fermi level within 0.5 eV of the gap. At 900 K it is still rising at one of those limits. At 300, 600 and 900 K its coefficient is under 100 μV/K in size, so the carriers' own conduction of heat would leave a poor thermoelectric."], "on_the_method": {"known_error": "In our only tests with gaps over 1 eV in r²SCAN, on three oxides and TiCoSb, whose gaps reach 2.2 eV, it fell short of all 14 measured coefficients, typically by a third."}}, "run_times": {"this_property": ["r²SCAN+SOC single point with band energies, 3 runs (8 atoms, 4×4×4 k-mesh): from 11 s (bands at 39 k-points) to 26 s (bands at 183 k-points) on 16 vCPUs (AMD EPYC), summing to 56 s.", "BoltzTraP2, band interpolation and Boltzmann transport (8 atoms, 16 bands, 315 irreducible k-points): 9 s on 4 vCPUs (AMD EPYC).", "BoltzTraP2, band interpolation and search for valleys (8 atoms, 16 bands, 315 irreducible k-points): 4 s on 4 vCPUs (AMD EPYC).", "Together these used 16 vCPU-minutes."]}}